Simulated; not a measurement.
{"formula": "CsCuZrS3", "space_group": "Cmcm", "property": "relaxed structure and ground state", "method": {"name": "vdW-DF2", "program": "VASP 6.6.1", "in_general": "The crystal is relaxed with density functional theory in VASP, a plane-wave PAW code, using vdW-DF2, a nonlocal van der Waals functional, with spin. DFT starts from a learned potential's guess (PET-MAD or PET-OMat) where that lies near the starting structure, and from the starting structure too where the guess goes far. A few collinear magnetic orders are tried wherever a moment survives, and the relaxation keeps the starting symmetry unless such an order lowers it. All this is at 0 K, for perfectly ordered crystals, without zero-point energy, spin–orbit coupling or a Hubbard U. VASP gives the energies, forces and stresses, and our own optimiser moves the atoms and the cell, with the stress corrected for the finite cutoff."}, "values": {"volume_Å3_per_atom": 25.98, "density_g_per_cm3": 4.09, "formation_energy_eV_per_atom": -1.41, "band_gap_eV": 0.76, "least_direct_gap_eV": 0.76, "magnetic_order": "none"}, "structure": {"cell": {"a": 3.905, "b": 15.748, "c": 10.14}, "sites": [["Cs", "4c", 0, 0.2587, 0.25], ["Cu", "4c", 0, 0.538, 0.25], ["Zr", "4a", 0, 0, 0], ["S", "4c", 0, 0.9468, 0.25], ["S", "8f", 0, 0.3892, 0.5478]], "relaxed_in": "vdW-DF2", "starting_structure": "a calculated one from the Alexandria database", "before_relaxation": {"space_group": "Cmcm", "cell": {"a": 3.808, "b": 15.649, "c": 9.885}, "sites": [["Cs", "4c", 0, 0.2571, 0.25], ["Cu", "4c", 0, 0.532, 0.25], ["Zr", "4a", 0, 0, 0], ["S", "4c", 0, 0.9441, 0.25], ["S", "8f", 0, 0.3905, 0.5526]]}}, "notes_on_the_results": {"notes": ["Relaxed CsCuZrS₃: space group Cmcm, 12 atoms in the primitive cell, 25.98 Å³ per atom, 4.09 g/cm³", "Neighbours: Cs has 8 S (2 at 3.55, 2 at 3.65 and 4 at 3.67 Å). Cu has 4 S (2 at 2.35 and 2 at 2.42 Å) and 4 Zr at 3.26 Å [CuS₄ tetrahedron, angles 107 to 122°]. Zr has 6 S (4 at 2.66 and 2 at 2.67 Å) and 4 Cu at 3.26 Å [ZrS₆ octahedron, angles 86 to 94°]. S1 has 2 Cu at 2.42 Å (107° apart), 2 Zr at 2.67 Å and 2 Cs at 3.55 Å. S2 has 1 Cu at 2.35 Å, 2 Zr at 2.66 Å and 3 Cs (1 at 3.65 and 2 at 3.67 Å). The shortest Cs–Cs distance is 3.90 Å, Cu–Cu 3.90 Å, Zr–Zr 3.90 Å and Cs–Cu 3.99 Å.", "Formation energy: −1.410 eV per atom, from bcc Cs (space group Im-3m), fcc Cu (space group Fm-3m), hcp Zr (space group P6_3/mmc) and orthorhombic S₈ (space group Fddd).", "Magnetism: no moments survive from a start with parallel spins.", "Band gap (vdW-DF2): 0.76 eV, direct, at Γ."]}, "run_times": {"this_calculation": ["The learned potential PET-MAD, first guess at the structure, which DFT may not use (12 atoms): 10 s on 4 vCPUs (Intel Xeon).", "VASP, vdW-DF2 single point, 3 runs (12 atoms): from 69 s (20 k-points, spin-polarised, light settings) to 1.7 min (81 k-points) on 16 vCPUs, summing to 4.3 min.", "The learned potential PET-OMat, finite-difference Hessian to precondition DFT's relaxation (12 atoms): 9 s on 4 vCPUs (AMD EPYC).", "VASP, vdW-DF2 relaxation (12 atoms, 48 k-points, 5 steps): 5.4 min on 16 vCPUs (AMD EPYC).", "VASP, vdW-DF2 single point with band energies (12 atoms, 80 k-points, bands at 107 k-points): 3.8 min on 16 vCPUs (AMD EPYC).", "Together these used 3.6 vCPU-hours."]}}